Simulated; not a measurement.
{"formula": "Lu2Ge2O7", "space_group": "P-1", "property": "relaxed structure and formation energy", "method": {"name": "r²SCAN", "program": "dft", "known_error": "On oxides and halides in our tests, it missed measured formation enthalpies by 0.07 eV per atom and volumes by 1% on average. Its competing phases and elements may have used any of our builds. Put on one zero, their energies agreed within 0.13 meV per atom in nine of ten, but about one magnetic run in fifty ended in another state."}, "notes": ["The hull is built from a list of measured and predicted phases of these elements, in the same method. Most of those were relaxed by a learned potential and then loosely by DFT, which in a few left the potential's cell as it was.", "A label such as Lu1 counts that element's sites, in the structure's order.", "The formation energy is relative to hcp Lu (ferromagnetic in r²SCAN, unlike the real metal; the moments lower that metal by about 25 meV per Lu atom), diamond Ge and O₂ molecules.", "The gap in r²SCAN is typically 20 to 30% too narrow, by our tests."], "values": {"formation_energy_eV_per_atom": -2.789, "energy_above_hull_meV_per_atom": 46, "cohesive_energy_eV_per_atom": 6.09, "band_gap_eV": 4.15, "gap_is_direct": false, "least_direct_gap_eV": 4.26, "density_g_per_cm3": 7.48, "volume_Å3_per_atom": 12.25, "magnetic_order": "none", "dimensions_of_bonding": 3, "is_polar": false, "nearest_neighbours_Å": {"Ge–O": 1.74, "Lu–O": 2.18}, "neighbours": {"Lu1": "7 O (6 at 2.18 to 2.54 and 1 at 2.97 Å) [1 more O at 3.35 Å]", "Lu2": "7 O at 2.21 to 2.39 Å", "Ge1": "5 O at 1.74 to 1.96 Å [distorted GeO₅ trigonal bipyramid]", "Ge2": "4 O (2 at 1.74, 1 at 1.75 and 1 at 1.78 Å) [GeO₄ tetrahedron]", "O1": "2 Ge at 1.81 and 1.93 Å (99° apart) and 2 Lu at 2.27 and 2.97 Å", "O2, O3, O4 and O6": "1 Ge at 1.74 to 1.76 Å and 2 Lu at 2.18 to 2.31 Å", "O5": "1 Ge at 1.78 Å and 3 Lu (1 at 2.30, 1 at 2.31 and 1 at 2.54 Å)", "O7": "2 Ge at 1.74 and 1.96 Å (121° apart) and 1 Lu at 2.39 Å"}, "shortest_distances_of_other_pairs_Å": {"Ge–Ge": 2.85, "Lu–Ge": 3.35, "Lu–Lu": 3.52}, "lowest_mixture_of_other_formulas": [{"formula": "Lu6Ge4O17", "space_group": "P2/c", "share_of_atoms": 0.818, "formation_energy_eV_per_atom": -3.012, "structure_is_from": "the Materials Project"}, {"formula": "GeO2", "space_group": "P4_2/mnm", "share_of_atoms": 0.182, "formation_energy_eV_per_atom": -1.818, "structure_is_from": "the Materials Project"}], "energy_above_that_mixture_meV_per_atom": 5}, "measured": ["Measured on Lu2Ge2O7 (P41212): volume 12.43 Å³/atom (diffraction).", "Measured on Lu2Ge2O7 (P41212): volume 12.57 Å³/atom (diffraction)."], "structure": {"cell": {"a": 6.583, "b": 6.795, "c": 6.824, "alpha": 83.87, "beta": 63.16, "gamma": 82.19}, "sites": [["Lu", "2i", 0.2313, 0.4462, 0.2434], ["Lu", "2i", 0.2447, 0.8444, 0.8366], ["Ge", "2i", 0.2302, 0.9387, 0.3514], ["Ge", "2i", 0.298, 0.3336, 0.7299], ["O", "2i", 0.0385, 0.9008, 0.6403], ["O", "2i", 0.1369, 0.1613, 0.9271], ["O", "2i", 0.1435, 0.4632, 0.5959], ["O", "2i", 0.2555, 0.7657, 0.1692], ["O", "2i", 0.3516, 0.5114, 0.87], ["O", "2i", 0.3921, 0.1442, 0.2453], ["O", "2i", 0.4481, 0.7937, 0.4518]], "relaxed_in": "r²SCAN", "before_relaxation": {"source": "a calculated one from the Open Quantum Materials Database", "space_group": "P1", "cell": {"a": 6.579, "b": 6.674, "c": 6.752, "alpha": 85.22, "beta": 64.48, "gamma": 84.33}, "sites": [["Lu", "1a", 0, 0, 0], ["Lu", "1a", 0.0155, 0.6774, 0.4881], ["Lu", "1a", 0.4905, 0.937, 0.4954], ["Lu", "1a", 0.5456, 0.3863, 0.1404], ["Ge", "1a", 0.0892, 0.5151, 0.9665], ["Ge", "1a", 0.5281, 0.4363, 0.6405], ["Ge", "1a", 0.5304, 0.8571, 0.0087], ["Ge", "1a", 0.989, 0.178, 0.5024], ["O", "1a", 0.018, 0.7081, 0.142], ["O", "1a", 0.121, 0.0032, 0.6348], ["O", "1a", 0.1583, 0.369, 0.3468], ["O", "1a", 0.2221, 0.5843, 0.6801], ["O", "1a", 0.3658, 0.4063, 0.9346], ["O", "1a", 0.3776, 0.9601, 0.8613], ["O", "1a", 0.3904, 0.7142, 0.2601], ["O", "1a", 0.5191, 0.2664, 0.4623], ["O", "1a", 0.613, 0.0468, 0.1287], ["O", "1a", 0.6662, 0.6566, 0.521], ["O", "1a", 0.7612, 0.3095, 0.7099], ["O", "1a", 0.7785, 0.7058, 0.868], ["O", "1a", 0.9052, 0.9985, 0.3774], ["O", "1a", 0.9121, 0.3195, 0.0474]]}}, "notes_on_the_results": {"notes": ["DFT reaches this structure both by itself and after a learned potential has taken the relaxation's first steps. No distortion of lower symmetry was looked for, except any that an order of spins or orbitals brings, so the crystal may be unstable against one.", "The crystal's relaxation began in space group P1 with 22 atoms in the primitive cell, and ended within 0.03 Å of the higher symmetry of space group P-1.", "Through its 7 O, Lu1 shares edges with 4 Lu and 1 Ge, and corners with 1 Lu and 6 Ge. Through its 7 O, Lu2 shares edges with 3 Lu and 1 Ge, and corners with 1 Lu and 7 Ge. Through its 5 O, Ge1 shares edges with 2 Lu and 1 Ge, and corners with 5 Lu and 1 Ge (Ge–O–Ge 121°). Through its 4 O, Ge2 shares corners with 8 Lu and 1 Ge (Ge–O–Ge 121°).", "The crystal lies 46 meV per atom above another structure of this formula, one built by analogy with a form of Ho₂Ge₂O₇, in space group Fd-3m. That structure has a formation energy of −2.836 eV per atom and 10.7 Å³ per atom, and is listed with 22 atoms in its primitive cell. On its own mesh of k-points, that structure's gap is 4.1 eV in r²SCAN.", "Another structure of this formula, a measured one (COD 1563634) in space group P4_12_12, lies 28 meV per atom below the crystal.", "No moments survive from a start with parallel spins.", "The band gap is indirect, from a point near k = (−0.21, 0.14, 0.35) to Γ. The least direct gap lies at Γ. Here k is in the reciprocal axes of the conventional cell."]}, "run_times": {"relaxation_and_ground_state": ["The learned potential PET-MAD, first guess at the structure, which DFT may not use (22 atoms): 18 s on 4 vCPUs (AMD EPYC).", "r²SCAN single point, 2 runs (22 atoms, spin-polarised): 14 s (36 k-points) and 19 s (48 k-points) on 16 vCPUs (AMD EPYC).", "r²SCAN relaxation, 4 runs (22 atoms): from 16 s (36 k-points, 5 steps) to 24 s (180 k-points, 2 steps) on 16 vCPUs (AMD EPYC), summing to 78 s.", "r²SCAN single point with band energies, 3 runs (22 atoms, 36 k-points): from 8 s (bands at 15 k-points) to 20 s (bands at 155 k-points) on 16 vCPUs (AMD EPYC), summing to 39 s.", "Together these used 41 vCPU-minutes."]}}